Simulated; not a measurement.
{"formula": "Li5SbS3I2", "space_group": "Pnnm", "property": "spin–orbit splittings at the band edges", "method": {"name": "r²SCAN with spin–orbit coupling", "program": "dft", "known_error": "In our tests on 11 semiconductors with no atom heavier than tellurium, r²SCAN's split-off energies were typically 5% under the measured ones (in Carrier and Wei, arXiv:cond-mat/0403409), while its gaps are usually too narrow, and its spin splittings have had only one test against measurement (Sakano et al., arXiv:1205.3005)."}, "notes": ["The bands, and so the gap, were made self-consistent with spin–orbit coupling, with no atom moved.", "The crystal has an inversion, which with time reversal keeps every level twofold, so no band's spins are split.", "The remaining notes are on the crystal's structure and ground state.", "The gap in r²SCAN is typically 20 to 30% too narrow, by our tests."], "caution": "The crystal's structure or ground state is in some doubt; see the notes after the results.", "values": {"r²SCAN_gap_without_the_coupling_eV": 2.94, "r²SCAN_gap_with_the_coupling_eV": 2.88, "valence_top_at": "Γ", "conduction_bottom_at": "Γ", "valence_spin_splitting_meV": 0, "valence_spin_splitting_coefficient_α_eV_Å": 0, "conduction_spin_splitting_meV": 0, "conduction_spin_splitting_coefficient_α_eV_Å": 0}, "structure": {"cell": {"a": 10.453, "b": 13.536, "c": 7.539}, "sites": [["Li", "4g", 0.1878, 0.0386, 0], ["Li", "8h", 0.0611, 0.4026, 0.231], ["Li", "8h", 0.2016, 0.748, 0.2509], ["Sb", "4g", 0.2999, 0.5052, 0], ["S", "4g", 0.2008, 0.3404, 0], ["S", "8h", 0.1715, 0.5671, 0.2481], ["I", "4g", 0.0572, 0.8582, 0], ["I", "4g", 0.4275, 0.7627, 0]], "relaxed_in": "r²SCAN", "starting_structure": "a measured one from the Crystallography Open Database"}, "ground_state": {"method": "r²SCAN", "program": "dft", "energy_above_hull_meV_per_atom": 0, "magnetic_order": "none"}, "notes_on_the_results": {"notes": ["Without the coupling, neither edge is a threefold level that lies clear of the other bands, so no split-off energy is given.", "The remaining notes are on the crystal's structure and ground state.", "The competing phase LiI in space group P6_3mc has its ions in tetrahedra, and isn't the usual form, which is rock salt."]}, "run_times": {"this_property": ["r²SCAN+SOC single point with band energies (44 atoms, 12 k-points, with a search for the band edges over many further k-points): 56 s on 16 vCPUs (AMD EPYC)."]}}